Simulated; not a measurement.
{"formula": "MgSiO3", "space_group": "R-3", "property": "point defect", "of": {"defect": "Si on Mg's site"}, "method": {"name": "r²SCAN supercell at one k-point, searched from several starting structures in PBEsol, relaxed in VASP, given its energies by single points in our DFT code, corrected for its size, and set against HSE06's band edges", "program": "VASP 6.6.1 for the supercells' structures, with our DFT code for their energies, our DFT code for the band edges and the permittivity, and pydefect 0.10.1 for the correction", "known_error": "This sort of defect wasn't checked systematically, but donors' levels deeper than 0.1 eV were 0.4 eV from measured ones on average, and anion vacancies' 0.6 eV; formation energies were 0.5 eV off for Schottky and Frenkel pairs, nearly all in halides, and a like calculation of neutral oxygen vacancies was 0.8 eV off. All those tests but the oxygen vacancies' had VASP's energies for the supercells, and not our DFT code's. The cells weren't relaxed again in our DFT code, which would usually change the energies only slightly. A capture's relaxation and emission peak are more sensitive to that."}, "notes": ["Charges from +2 to −2 were calculated, in a supercell of 80 atoms whose images lie 9.5 Å apart. There, at one mean-value k-point, away from Γ, VASP relaxed 19 defect structures with PBEsol, and then, with r²SCAN, the best at each charge that the defect held. A relaxation stops, often at its first step in the second functional, once it is predicted to gain under 4 meV more in the first or 8 meV in the second, and that gain is counted. One that runs out of steps may have up to 50 meV left. The size correction (after Kumagai and Oba) uses a static permittivity of 9.2 to 9.3 by axis.", "The remaining notes are on the crystal's structure and ground state.", "The gap in r²SCAN is typically 20 to 30% too narrow, by our tests."], "caution": "Some of these results are doubtful; see the notes after them.", "values": {"host_band_gap_eV": 8.13, "stable_charges": [2, 1, 0, -1, -2], "transition_levels": [{"charges": "+2/+1", "above_valence_band_eV": 5.57, "below_conduction_band_eV": 2.57}, {"charges": "+1/0", "above_valence_band_eV": 5.61, "below_conduction_band_eV": 2.53}, {"charges": "0/-1", "above_valence_band_eV": 7.18, "below_conduction_band_eV": 0.95}, {"charges": "-1/-2", "above_valence_band_eV": 7.81, "below_conduction_band_eV": 0.32}], "formation_energy_with_fermi_level_at_valence_band_top_eV": {"+2": -6.23, "+1": -0.66, "0": 4.95, "-1": 12.13, "-2": 19.94}, "formation_energy_with_fermi_level_in_mid_gap_eV": 1.91, "growth_for_these_energies": {"favours_the_defect": "most", "chemical_potentials_from_elements_at_0_K_eV": {"Si": 0.0, "Mg": -1.71}, "in_equilibrium_with": ["the phases into which the crystal would decompose, in its place", "elemental Si", "solid SiO₂ from the Materials Project", "solid Mg₂SiO₄ from the Materials Project"]}, "opposite_growth": {"chemical_potentials_from_elements_at_0_K_eV": {"Si": -6.86, "Mg": -5.14}, "in_equilibrium_with": ["the phases into which the crystal would decompose, in its place", "O₂ gas at 1000 K and 1 bar", "solid SiO₂ from the Materials Project", "solid Mg₂SiO₄ from the Materials Project"], "adds_to_formation_energy_eV": 3.43}, "unpaired_electrons": {"+2": 0, "+1": 1, "0": 0, "-1": 1, "-2": 0}, "capture_of_a_carrier": {"charge_before": 1, "captures": "hole", "zero_phonon_line_eV": 5.57, "relaxation_energy_eV": 2.45, "mean_phonon_energy_meV": 65, "huang_rhys_factor": 37.7, "classical_barrier_to_nonradiative_capture_eV": 0.99, "emission_peak_if_radiative_eV": 3.12, "emission_width_at_300_K_eV": 1.02}}, "structure": {"cell": {"a": 4.731, "c": 13.562}, "sites": [["Mg", "6c", 0, 0, 0.1404], ["Si", "6c", 0, 0, 0.3422], ["O", "18f", 0.0113, 0.3807, 0.9264]], "relaxed_in": "r²SCAN", "starting_structure": "a calculated one from the Materials Project"}, "ground_state": {"method": "r²SCAN", "program": "our DFT code", "energy_above_hull_meV_per_atom": 109, "magnetic_order": "none"}, "notes_on_the_results": {"notes": ["Aligned by the mean electrostatic potential, HSE06's valence-band top lies 0.89 eV below r²SCAN's, and its conduction-band bottom 0.16 eV above r²SCAN's, whose gap is 7.09 eV with the supercell's settings. Unless it is said below, a deep level stays put while those edges move, so its depth changes by that edge's shift.", "The formation energies and levels are from single points in our DFT code with r²SCAN, at the same k-point, on the structures that VASP relaxed: the perfect cell's and the defect's at charges of +2, +1, 0, −1 and −2. The elements' energies are our DFT code's too, as the chemical potentials are. The structures, the spins, the orbitals that decide which states count and the relaxation that follows a capture are VASP's. So are r²SCAN's own gap and band edges above, and the energy by which the perfect crystal traps a carrier, which therefore compares only roughly with the energies here.", "At a charge of +2, it has 6 O at 1.78 to 1.97 Å, where Mg had 6 O at 1.99 to 2.17 Å. At a charge of +1, with one unpaired electron and 52% of the atoms' spin on one Si, it has 3 O at 1.72 Å, where Mg had 6 O at 1.99 to 2.17 Å (of which 3 O are now 2.51 Å away), and lies 0.3 Å off the site. At a charge of 0, it has 3 O at 1.89 Å, where Mg had 6 O at 1.99 to 2.17 Å (of which 3 O are now 2.56 Å away), and lies 0.3 Å off the site. At a charge of −1, with one unpaired electron and 59% of the atoms' spin on one Si, it has 3 O at 2.00 Å, where Mg had 6 O at 1.99 to 2.17 Å (of which 3 O are now 2.81 Å away), and lies 0.6 Å off the site. At a charge of −2, it has 3 O at 2.04 to 2.07 Å, where Mg had 6 O at 1.99 to 2.17 Å (of which 3 O are now 2.99 Å away), and lies 0.8 Å off the site.", "These energies put the crystal 102 meV per atom above its competing phases of other formulas, so it is taken as level with them, which narrows the chemical potentials' range or fixes them.", "At a charge of +1 the defect can capture a hole from the valence-band top, which frees 5.57 eV. The atoms then move, by 3.4 amu^½ Å in mass-weighted distance, and give 2.45 eV to phonons, so the emission peaks at 3.12 eV. Of that relaxation, 0.62 eV is the correction for the cell's size, mostly for the ions' polarisation beyond it. The motion and its forces are only those within the cell. By the forces that set off that motion, the phonons' mean energy is 65 meV, and so the Huang–Rhys factor is 38. That makes the band 0.94 eV wide at half its height in the cold, and 1.02 eV at 300 K. The two states' parabolas cross 0.99 eV up, which is the classical barrier to capture without light. Any error in HSE06's gap passes into these energies. Stiff modes rule the phonons' mean energy, so the Huang–Rhys factor is a lower bound. The hole is taken from its band's edge, though by this method it first traps itself in this crystal, by 0.93 eV, which would lower the zero-phonon line by as much. In our tests in GaN, this method's emission peaks were 0.15 to 0.9 eV too low.", "O₂ is taken as no richer than at 1000 K and 1 bar, and all else is at 0 K. With the Fermi level less than 3.11 eV above the valence-band top its energy is below zero, so it would form until it had pushed the Fermi level back. No growth is in equilibrium with so unstable a crystal. Its own atoms' chemical potentials are on average 0.10 eV higher than those that are used, and one element's may be many times that, which would shift the formation energies, but not the levels.", "The charge +1 is stable by only 0.02 eV, which is within this method's error, so it may not be stable at all. Only the nearest neighbours are listed, so longer bonds may be left out. HSE06 often makes so wide a gap too narrow, by a few tenths of an eV or, in the widest, by over 2 eV, so levels may lie further from one edge or both than is given, and one just inside the true gap may be missed. The edges' error also passes into the formation energies of charged states, and of those with a shallow or localised carrier.", "The remaining notes are on the crystal's structure and ground state.", "The crystal lies 109 meV per atom above another structure of this formula, a measured one (COD 1548551) in space group P2_1/c."]}, "run_times": {"this_property": ["Our DFT code, r²SCAN single point (10 atoms, 100 k-points): 5 s on 4 vCPUs (AMD EPYC).", "Our DFT code, HSE06 single point with band energies (10 atoms, 4×4×4 k-mesh, bands at 1 k-point): 11 s on 16 vCPUs (AMD EPYC).", "Our DFT code, r²SCAN single point with band energies (10 atoms, 6×6×6 k-mesh, bands at 4 k-points): 7 s on 4 vCPUs (AMD EPYC).", "Our DFT code, r²SCAN DFPT Γ-point phonons, permittivity and Born charges with their ground state (10 atoms, 100 k-points, further k-points of its own for the field's response): 11 s on 16 vCPUs (AMD EPYC).", "pydefect, finite-size charge corrections, 20 runs: 2 to 3 s each on 4 vCPUs (AMD EPYC), summing to 44 s.", "Our DFT code, r²SCAN single point, 6 runs (80 atoms, 1 k-point): from 19 s (charged cell) to 34 s (spin-polarised, charged cell) on 4 vCPUs (Intel Xeon), summing to 2.4 min.", "Its runs, timed or not, include those on the perfect crystal, and any on an element, but not those behind its hull of competing phases."]}}